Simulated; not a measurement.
{"formula": "AgGeSbO5", "space_group": "C2/c", "property": "point defect", "of": {"defect": "N on O's site", "site": ["O", "8f", 0.1061, 0.2003, 0.6164]}, "method": {"name": "r²SCAN supercell at one k-point, searched from several starting structures in PBEsol, corrected for its size, and set against HSE06's band edges", "program": "VASP 6.6.1, with our DFT code for the band edges and the permittivity, and pydefect 0.10.1 for the correction", "known_error": "Twenty-four acceptors' levels were 0.26 eV from measured ones on average, and mostly too deep; formation energies were 0.5 eV off for Schottky and Frenkel pairs, nearly all in halides, and a like calculation of neutral oxygen vacancies was 0.8 eV off."}, "notes": ["N₂ and O₂ are taken as no richer than at 1000 K and 1 bar, and all else is at 0 K.", "Only the nearest neighbours are listed, so longer bonds may be left out.", "The remaining notes are on the crystal's structure and ground state.", "r²SCAN puts Cu's and Ag's filled d levels too high, so such a compound's gap is typically 0.8 to 1.5 eV too narrow, and can close."], "caution": "Some of these results are doubtful; see the notes after them.", "structure": {"cell": {"a": 6.84, "b": 8.999, "c": 7.301, "beta": 115.1}, "sites": [["Ag", "4e", 0, 0.3361, 0.25], ["Ge", "4e", 0, 0.6876, 0.25], ["Sb", "4a", 0, 0, 0], ["O", "4e", 0, 0.0754, 0.25], ["O", "8f", 0.1061, 0.2003, 0.6164], ["O", "8f", 0.1964, 0.4319, 0.9195]], "relaxed_in": "r²SCAN", "starting_structure": "a calculated one from the Alexandria database"}, "values": {"host_band_gap_eV": 2.1, "stable_charges": null, "transition_levels": [{"charges": "0/-1", "above_valence_band_eV": null, "below_conduction_band_eV": null}], "formation_energy_with_fermi_level_at_valence_band_top_eV": {"0": null, "-1": 5.17}, "formation_energy_with_fermi_level_in_mid_gap_eV": null, "growth_for_these_energies": {"favours_the_defect": "most", "chemical_potentials_from_elements_at_0_K_eV": {"N": -1.03, "O": -1.26}, "in_equilibrium_with": ["the phases into which the crystal would decompose, in its place", "elemental Ag", "N₂ gas at 1000 K and 1 bar", "solid AgSbO₃ from the Materials Project", "solid SbO₂ from the Materials Project"]}, "unpaired_electrons": {"0": 1, "-1": 0}}, "ground_state": {"method": "r²SCAN", "program": "our DFT code", "energy_above_hull_meV_per_atom": 17, "magnetic_order": "none"}, "notes_on_the_results": {"notes": ["Charges from +1 to −1 were calculated, in a supercell of 80 atoms whose images lie 10.3 Å apart. There, at one mean-value k-point, away from Γ, VASP relaxed eleven defect structures with PBEsol, and then, with r²SCAN, the best at each charge that the defect held. A relaxation stops, often at its first step in the second functional, once it is predicted to gain under 4 meV more in the first or 8 meV in the second, and that gain is counted. One that runs out of steps may have up to 50 meV left. The size correction (after Kumagai and Oba) uses a static permittivity of 9.2 to 12.0 by axis. Of three sites it is on the one that is lowest at a charge of −1, by 0.16 and 0.54 eV in PBEsol. Its other charges were started only there, and on another site its levels may differ.", "Aligned by the mean electrostatic potential, HSE06's valence-band top lies 0.96 eV below r²SCAN's, and its conduction-band bottom 0.36 eV above r²SCAN's, whose gap is 0.79 eV with the supercell's settings. These values leave out spin–orbit coupling, which narrows the ground state's gap by 0.05 eV. Unless it is said below, a deep level stays put while those edges move, so its depth changes by that edge's shift.", "It isn't clear whether one of its orbitals shifts with a band edge from r²SCAN to HSE06, which leaves its donor level (between 1.41 and 2.11 eV below the conduction-band bottom) unsettled.", "At a charge of −1, it has 1 Ge at 1.79 Å, 1 Sb at 1.98 Å and 2 Ag at 2.25 to 2.33 Å, where O had 1 Ge at 1.76 Å and 1 Sb at 1.99 Å. At a charge of 0, with one unpaired electron and 75% of the atoms' spin on one N and two Ag, it has 1 Ge at 1.83 Å, 1 Sb at 2.05 Å and 2 Ag at 2.25 Å, where O had 1 Ge at 1.76 Å and 1 Sb at 1.99 Å. At a charge of +1, it has 1 Ge at 1.86 Å, 1 Sb at 2.07 Å and 2 Ag at 2.19 to 2.22 Å, where O had 1 Ge at 1.76 Å and 1 Sb at 1.99 Å.", "These energies put the crystal 17 meV per atom above its competing phases of other formulas, which is within the functional's error, so it is taken as level with them, which narrows the chemical potentials' range or fixes them.", "The following capture's numbers are only for information, and aren't settled, since the energy of one of its two charges isn't. At a charge of −1 the defect can capture a hole from the valence-band top, which frees 1.64 eV. The energy that the atoms then give to phonons is uncertain, since before they move the captured carrier may lie partly in a band, so it isn't given, and nor is what follows from it. Any error in HSE06's gap passes into these energies. The hole is taken from its band's edge, though by this method it first traps itself in this crystal, by 0.65 eV, which would lower the zero-phonon line by as much.", "This method gives each carrier all of its band edge's move from r²SCAN to HSE06, or none of it, though a carrier may really take a part. Carriers that several atoms near the defect share are given none, which may leave the calculated state too low at a charge of +1 and 0. So the energy at a charge of +1 or 0 turns on that, and isn't settled. That leaves the list of stable charges, the formation energy in mid-gap and the levels (+1/0) and (0/−1) unsettled.", "The energy at a charge of +1 turns on whether one of its orbitals shifts with a band edge from r²SCAN to HSE06, so neither that nor its levels are settled. Whether a charge more positive than 0 is stable isn't known, since that turns on an energy that this method can't give.", "These numbers aren't settled, and are only for information. With the Fermi level at the valence-band top, the formation energy came out at 2.84 eV at a charge of +1 and 3.53 eV at 0. Counted from the valence-band top, the runs put the level (+1/0) at 0.69 eV and the level (0/−1) at 1.64 eV.", "With two or more holes, this defect may have a lower structure than the search found, since the atoms around it can then bond or move in more ways than were tried. So the values that this is likeliest to change aren't given, and the others are for the structures that were found."]}, "run_times": {"this_property": ["Our DFT code, r²SCAN single point (16 atoms, 48 k-points): 9 s on 4 vCPUs (Intel Xeon).", "Our DFT code, HSE06 single point with band energies (16 atoms, 84 k-points, bands at 2 k-points): 87 s on 16 vCPUs (AMD EPYC).", "Our DFT code, r²SCAN single point with band energies (16 atoms, 100 k-points, bands at 4 k-points): 13 s on 4 vCPUs (Intel Xeon).", "Our DFT code, r²SCAN DFPT Γ-point phonons, permittivity and Born charges with their ground state (16 atoms, 120 k-points, further k-points of its own for the field's response): 1.9 min on 16 vCPUs (AMD EPYC).", "pydefect, finite-size charge corrections, 17 runs: 2 to 4 s each on 4 vCPUs (AMD EPYC), summing to 43 s.", "Its runs, timed or not, include those on the perfect crystal, and any on an element, but not those behind its hull of competing phases."]}}